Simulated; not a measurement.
{"formula": "C10H14N8O4S2", "space_group": "P2_1/c", "property": "point defect", "of": {"defect": "H vacancy", "site": ["H", "4e", 0.429, 0.1065, 0.4163]}, "method": {"name": "HSE06 supercell at one k-point, with the atoms held where r²SCAN+rVV10 left them after a search in PBEsol, and corrected for its size", "program": "VASP 6.6.1, with our DFT code for the band gap and the permittivities, and pydefect 0.10.1 for the correction"}, "notes": ["Only the nearest neighbours are listed, so longer bonds may be left out.", "The remaining notes are on the crystal's structure and ground state.", "In a crystal of molecules, the gap in r²SCAN+rVV10 was typically 35 to 45% narrower than by G₀W₀ in our tests."], "caution": "Some of these results are doubtful; see the notes after them.", "structure": {"cell": {"a": 6.108, "b": 11.164, "c": 10.744, "beta": 93.08}, "sites": [["C", "4e", 0.0303, 0.2206, 0.4942], ["C", "4e", 0.2488, 0.5987, 0.0081], ["C", "4e", 0.3207, 0.0551, 0.1563], ["C", "4e", 0.3888, 0.1596, 0.0785], ["C", "4e", 0.4537, 0.5379, 0.0511], ["H", "4e", 0.0957, 0.7135, 0.2518], ["H", "4e", 0.1479, 0.0076, 0.2939], ["H", "4e", 0.2748, 0.6925, 0.6913], ["H", "4e", 0.3835, 0.2433, 0.1304], ["H", "4e", 0.4209, 0.0169, 0.6326], ["H", "4e", 0.429, 0.1065, 0.4163], ["H", "4e", 0.4495, 0.6417, 0.4546], ["O", "4e", 0.1641, 0.0787, 0.2316], ["O", "4e", 0.4067, 0.5434, 0.6483], ["N", "4e", 0.0445, 0.1614, 0.5999], ["N", "4e", 0.1339, 0.5847, 0.9023], ["N", "4e", 0.151, 0.6839, 0.0765], ["N", "4e", 0.2246, 0.7201, 0.1957], ["S", "4e", 0.2074, 0.1726, 0.9388]], "relaxed_in": "r²SCAN+rVV10", "starting_structure": "a measured one from the Crystallography Open Database"}, "values": {"host_band_gap_eV": 4.99, "stable_charges": [1, 0, -1], "transition_levels": [{"charges": "+1/0", "above_valence_band_eV": 0.51, "below_conduction_band_eV": 4.48}, {"charges": "0/-1", "above_valence_band_eV": 2.72, "below_conduction_band_eV": 2.27}]}, "ground_state": {"method": "r²SCAN+rVV10", "program": "our DFT code", "energy_above_hull_meV_per_atom": 243, "magnetic_order": "none"}, "notes_on_the_results": {"notes": ["Charges from +3 to −1 were calculated, in a supercell of 152 atoms whose images lie 12.1 Å apart. There, at one mean-value k-point, away from Γ, VASP relaxed eleven defect structures with PBEsol, and then, with r²SCAN+rVV10, the best at each charge that the defect held. A relaxation stops, often at its first step in the second functional, once it is predicted to gain under 4 meV more in the first or 8 meV in the second, and that gain is counted. One that runs out of steps may have up to 50 meV left. The size correction (after Kumagai and Oba) uses a static permittivity of 3.3 to 4.2 by axis. Of two sites it is on the one that is lowest at a charge of +1, by 0.40 eV in PBEsol. Its other charges were started only there, and on another site its levels may differ. Of the seven sites that H has, only three were calculated.", "VASP then ran HSE06 on three of the defect's structures and on the perfect cell, with the atoms held. Those are the states that were stable in r²SCAN or might become so, and the hybrid hasn't tested any other charge. The valence-band top is the perfect cell's highest level, moved by r²SCAN's step from its k-point to the true top, and the gap of 5.0 eV is HSE06's by our DFT code.", "As the Fermi level rises through the gap, the defect's charge goes from +1 to 0, then −1. (+1/0) lies 0.51 eV above the valence-band top and 4.48 eV below the conduction-band bottom. (0/−1) lies 2.72 eV above the valence-band top and 2.27 eV below the conduction-band bottom.", "Counting from the valence-band top, the study from r²SCAN+rVV10's energies, in the same gap, has (+1/0) at 0.59 eV; (0/−1) at 2.73 eV.", "At a charge of +1, its nearest C (at first 1.09 Å away) moves about 0.25 Å outwards. At a charge of 0, with one unpaired electron and 65% of the atoms' spin on one C and one N, one H atom nearby moves 1.2 Å, to lie between two empty sites, and then has 1 C at 1.08 Å. At a charge of −1, one H atom nearby moves 1.3 Å, to lie between two empty sites, and then has 1 C at 1.08 Å.", "At a charge of +1, HSE06 leaves a force of 1.3 eV/Å, net of any in the perfect cell, on an atom, so that state might gain up to some tenths of an eV by relaxing.", "It didn't settle on every site, so a lower one may have been missed.", "In the study in r²SCAN, the last hole at a charge of +1 is bound hardly more deeply, if at all, than one that traps itself in the perfect crystal, which gains 0.64 eV with its self-interaction avoided. So it may belong or pass to the host, and that charge may not be stable. HSE06 often makes so wide a gap too narrow, by a few tenths of an eV or, in the widest, by over 2 eV, so levels may lie further from one edge or both than is given, and one just inside the true gap may be missed.", "The remaining notes are on the crystal's structure and ground state.", "Its volume ends 6% smaller than in the measured structure from which it began. The calculation leaves out thermal and zero-point expansion."], "on_the_method": {"known_error": "This sort of defect wasn't checked systematically, but donors' levels deeper than 0.1 eV were 0.3 eV from measured ones on average, and anion vacancies' 0.5 eV."}}, "run_times": {"this_property": ["Our DFT code, r²SCAN single point, 2 runs (76 atoms): 15 s (16 k-points) and 33 s (54 k-points) on 16 vCPUs (Intel Xeon).", "Our DFT code, r²SCAN single point with band energies, 4 runs (76 atoms): from 27 s (16 k-points, bands at 26 k-points) to 85 s (16 k-points, bands at 64 k-points) on 16 vCPUs (Intel Xeon), summing to 3.3 min.", "Our DFT code, HSE06 single point with band energies (76 atoms, 12 k-points, bands at 2 k-points): 3.6 min on 32 vCPUs (Intel Xeon).", "Our DFT code, r²SCAN DFPT Γ-point phonons, permittivity and Born charges with their ground state (76 atoms, 16 k-points, further k-points of its own for the field's response): 3.4 min on 16 vCPUs (AMD EPYC).", "pydefect, finite-size charge corrections, 13 runs: 2 to 5 s each on 4 vCPUs (AMD EPYC), summing to 37 s.", "Its runs, timed or not, include those on the perfect crystal, and the semilocal search for the defect's structures."]}}